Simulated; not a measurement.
{"formula": "Ag2GeBr4", "space_group": "Fdd2", "property": "orbital make-up of the electronic states", "method": {"name": "r²SCAN+rVV10, with Löwdin's projections of the states", "program": "our DFT code", "known_error": "In our tests on 61 crystals, our DFT code and VASP agreed within 0.05 eV on a centre and 1 point on a share nine times in ten, but another choice of orbitals often changes a share by 10 to 60% of itself, and typically moves a centre by 0.1 eV, or by 0.3 for an early metal's d and 0.7 for a metal's p."}, "notes": ["Our DFT code projects the states on free atoms' orbitals, made orthogonal by Löwdin's method, and our own script averages over energy, so counts and shares are approximate.", "A shell's centre is the mean energy of the middle 80% of its filled states, over all its element's atoms, and its marks are the means around their 10% and 90% points. Its count includes its share of the bonds, so a formally empty shell has one too.", "Energies are from the valence-band top, and states are counted down to −12 eV, or −17 for Ge 4s, Ge 4p and Br 4p. A shell may have gaps between its marks, so its centre is a mean and needn't be a level. Weight in a distant band can pull a mark far out, and the centre too.", "The shares of the highest filled and the lowest empty state are means over any states that are degenerate with them. Those within 0.3 eV can differ, since a flatter band nearby can outweigh that state.", "These states are calculated without spin–orbit coupling, which would split Br 4p.", "The remaining notes are on the crystal's structure and ground state.", "r²SCAN+rVV10 puts Cu's and Ag's filled d levels too high, so such a compound's gap is typically 1 to 2 eV too narrow, and can close."], "caution": "Some of these results are doubtful; see the notes after them.", "values": {"filled_shells": {"Ag 4d": {"electrons_per_atom": 9.9, "centre_eV": -2.44, "lower_mark_eV": -3.8, "upper_mark_eV": -1.0}, "Ge 4s": {"electrons_per_atom": 2.0, "centre_eV": -6.43, "lower_mark_eV": -9.4, "upper_mark_eV": -0.5}, "Ge 4p": {"electrons_per_atom": 1.7, "centre_eV": null, "lower_mark_eV": null, "upper_mark_eV": -1.6}, "Br 4p": {"electrons_per_atom": 5.4, "centre_eV": -2.74, "lower_mark_eV": -4.5, "upper_mark_eV": -0.6}}, "shares_within_0.3_eV_of_the_valence_band_top_percent": {"Br 4p": 59, "Ag 4d": 29, "Ge 4s": 9, "Ge 4p": 1, "the rest": 2}, "shares_within_0.3_eV_of_the_conduction_band_bottom_percent": {"Ge 4p": 27, "Br 4p": 9, "the rest": 63}, "shares_of_the_highest_filled_state_percent": {"Br 4p": 55, "Ag 4d": 41, "the rest": 4}, "shares_of_the_lowest_empty_state_percent": {"Ge 4p": 24, "Br 4p": 5, "Ge 4s": 1, "the rest": 70}}, "structure": {"cell": {"a": 13.21, "b": 14.013, "c": 8.128}, "sites": [["Ag", "16b", 0.014, 0.2503, 0], ["Ge", "8a", 0, 0, 0.2757], ["Br", "16b", 0.1247, 0.4218, 0.989], ["Br", "16b", 0.1249, 0.4121, 0.5002]], "relaxed_in": "r²SCAN+rVV10", "starting_structure": "a calculated one from the Alexandria database"}, "ground_state": {"method": "r²SCAN+rVV10", "program": "our DFT code", "energy_above_hull_meV_per_atom": 27, "magnetic_order": "none"}, "notes_on_the_results": {"notes": ["Part of Ge 4p lies far down, among the s bands, which pull its lower mark down to −14.2 eV, and can pull its centre too, which comes out at −4.68 eV, so neither is given as a value.", "The rest of the states lies in shells that aren't named, such as most elements' outer s, or in no orbital, as between the atoms. At the conduction-band bottom it is so large that the named shells are a poor description. Most metals' empty p shells aren't projected on, so their neighbours' counts and shares take in part of that weight.", "The remaining notes are on the crystal's structure and ground state.", "The crystal's relaxation moved far from the starting structure."]}, "run_times": {"this_property": ["Our DFT code, r²SCAN+rVV10 single point with density of states (14 atoms, 4×4×4 k-mesh, 9×9×9 k-mesh for the density of states): 1.7 min on 16 vCPUs (Intel Xeon)."]}}